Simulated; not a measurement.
{"formula": "Y3NiSn5", "space_group": "P-62m", "property": "Mössbauer parameters", "of": {"nucleus": "119Sn"}, "method": {"name": "r²SCAN", "program": "dft", "known_error": "In our tests its isomer shifts missed 27 measured ones by 0.12 mm/s on average, and its splittings were typically a quarter off, and too large for tin(II)."}, "notes": ["The parameters are for atoms at rest. Velocities are for the γ ray of 23.87 keV. The splitting has the sign of eQVzz, for the excited level's tabulated quadrupole moment Q of −132 mb (Stone, IAEA, INDC(NDS)-0833, 2021). A site's number counts its element's sites in the structure's order.", "The isomer shift is against CaSnO₃ or SnO₂, from the density at the nucleus by a straight line that is fitted to the measured shifts of 27 sites. How well it ranks similar crystals hasn't been tested.", "Spin–orbit coupling is left out, which can move the gradients at and beside Sn. In our tests it moved some heavy elements' by next to nothing, and Bi's in Bi₂Se₃ by over half.", "Where the asymmetry is near 1, the signs and Vzz's axis say little."], "values": {"sites": {"Sn1": {"isomer_shift_mm_per_s": 2.07, "quadrupole_splitting_mm_per_s": 1.55, "Vzz_1e21_V_per_m2": -18.7, "asymmetry": 0, "Vzz_axis": "along c"}, "Sn2": {"isomer_shift_mm_per_s": 2.11, "quadrupole_splitting_mm_per_s": 1.27, "Vzz_1e21_V_per_m2": -13.7, "asymmetry": 0.88, "Vzz_axis": "along c"}}, "mean_isomer_shift_mm_per_s": 2.09}, "structure": {"cell": {"a": 7.752, "c": 4.223}, "sites": [["Y", "3f", 0.3748, 0, 0], ["Ni", "1a", 0, 0, 0], ["Sn", "2d", "1/3", "2/3", 0.5], ["Sn", "3g", 0.7679, 0, 0.5]], "relaxed_in": "r²SCAN", "starting_structure": "a calculated one from the Alexandria database"}, "ground_state": {"method": "r²SCAN", "program": "dft", "energy_above_hull_meV_per_atom": 107, "magnetic_order": "none"}, "notes_on_the_results": {"notes": ["By Löwdin's projections, Sn1's valence shell holds 1.40 s and 2.99 p electrons, of which the p orbital along the axis of Vzz holds 1.17 electrons, and the two across it 0.91 each on average; Sn2's valence shell holds 1.44 s and 2.78 p electrons, of which the p orbital along the axis of Vzz holds 1.08 electrons, and the two across it 0.85 each on average. These counts move charge from anions to cations, so they compare only between sites with like neighbours, and to about 0.03 electron. In our tests such counts followed large changes of a gradient, but not always those of about 10%. In a few test crystals an s electron was worth about +3.6 mm/s of shift, and a p electron −0.4."]}, "run_times": {"this_property": ["r²SCAN single point with electric field gradients (9 atoms, 2,299 k-points): 30 s on 16 vCPUs (Intel Xeon).", "r²SCAN single point with electric field gradients (9 atoms, 960 k-points): 92 s on 4 vCPUs (Intel Xeon).", "r²SCAN single point (9 atoms, 588 k-points): 83 s on 4 vCPUs (Intel Xeon).", "Together these used 20 vCPU-minutes."]}}